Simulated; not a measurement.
{"formula": "NiAlS2", "space_group": "I2_12_12_1", "property": "relaxed structure and formation energy", "method": {"name": "r²SCAN", "program": "dft", "known_error": "On compounds other than oxides and halides in our tests, it missed measured formation enthalpies by 0.06 eV per atom and volumes by 1.6% on average. Its competing phases and elements may have used any of our builds. Put on one zero, their energies agreed within 0.13 meV per atom in nine of ten, but about one magnetic run in fifty ended in another state."}, "notes": ["A learned potential took the relaxation's first steps, and DFT finished it. No distortion of lower symmetry was looked for, except any that an order of spins or orbitals brings, so the crystal may be unstable against one.", "The hull is built from a list of measured and predicted phases of these elements, in the same method. Most of those were relaxed by a learned potential and then loosely by DFT, which in a few left the potential's cell as it was.", "In our tests the cohesive energies of 22 transition metals missed by 0.4 eV per atom on average, and a compound carries its elements' errors in proportion.", "A label such as S1 counts that element's sites, in the structure's order.", "The formation energy is relative to ferromagnetic fcc Ni, fcc Al and orthorhombic S₈.", "Our list of phases has no other structure of this formula, so none was compared.", "r²SCAN's large moments can open a gap in a chalcogenide or pnictide of Fe, Co or Ni that is really a metal, as FeSe is, though a real gap may also be over twice as wide.", "r²SCAN can choose the wrong magnetic order, or give one to a crystal that really has none."], "structure": {"cell": {"a": 5.114, "b": 5.395, "c": 10.299}, "sites": [["Ni", "4c", 0, 0.25, 0.112], ["Al", "4c", 0, 0.25, 0.6289], ["S", "4a", 0.7606, 0, 0.25], ["S", "4b", 0.25, 0.9901, 0]], "relaxed_in": "r²SCAN", "before_relaxation": {"source": "a calculated one from the Alexandria database", "space_group": "I-42d", "cell": {"a": 5.24, "c": 10.465}, "sites": [["Ni", "4a", 0, 0, 0], ["Al", "4b", 0, 0, 0.5], ["S", "8d", 0.2454, 0.25, 0.125]]}}, "values": {"formation_energy_eV_per_atom": -0.863, "energy_above_hull_meV_per_atom": 52, "cohesive_energy_eV_per_atom": 4.4, "band_gap_eV": 0.19, "gap_is_direct": false, "least_direct_gap_eV": 0.36, "density_g_per_cm3": 3.5, "volume_Å3_per_atom": 17.76, "magnetic_order": "ferromagnetic", "kind_of_order_is_decided_in_this_method": true, "net_moment_μB_per_formula_unit": 1.0, "dimensions_of_bonding": 3, "is_polar": false, "nearest_neighbours_Å": {"Ni–S": 2.22, "Al–S": 2.25}, "neighbours": {"Ni": "4 S (2 at 2.22 and 2 at 2.31 Å) [NiS₄ tetrahedron, angles 104 to 117°]", "Al": "4 S (2 at 2.25 and 2 at 2.27 Å) [AlS₄ tetrahedron]", "S1": "2 Al at 2.27 Å and 2 Ni at 2.31 Å", "S2": "2 Ni at 2.22 Å and 2 Al at 2.25 Å"}, "shortest_distances_of_other_pairs_Å": {"Ni–Ni": 3.44, "Ni–Al": 3.67, "Al–Al": 3.67}, "lowest_mixture_of_other_formulas": [{"formula": "Al2S3", "space_group": "I4_1/amd", "share_of_atoms": 0.595, "formation_energy_eV_per_atom": -1.244, "structure_is_from": "the Materials Project"}, {"formula": "Ni3S2", "space_group": "R32", "share_of_atoms": 0.357, "formation_energy_eV_per_atom": -0.432, "structure_is_from": "the Materials Project"}, {"formula": "Ni3Al", "space_group": "Pm-3m", "share_of_atoms": 0.048, "formation_energy_eV_per_atom": -0.424, "structure_is_from": "the Materials Project"}], "energy_above_that_mixture_meV_per_atom": 52}, "notes_on_the_results": {"notes": ["The crystal's relaxation began in space group I-42d with 8 atoms in the primitive cell, and didn't keep that symmetry.", "Through its 4 S, Ni shares corners with 4 Ni (Ni–S–Ni 102 to 116°) and 8 Al. Through its 4 S, Al shares corners with 8 Ni and 4 Al (Al–S–Al 108 to 110°).", "The band gap is indirect, from Γ to the zone-boundary point k = (0, 0.5, 0.5). Both edges of the gap belong to the minority spin. The least direct gap within one spin lies at the zone-boundary point k = (0, 0, 1). Here k is in the reciprocal axes of the conventional cell."]}, "run_times": {"relaxation_and_ground_state": ["The learned potential PET-OMat, first guess at the structure, which DFT may not use (8 atoms): 9 s on 4 vCPUs (AMD EPYC).", "r²SCAN single point, 7 runs (8 atoms): from 9 s (75 k-points, spin-polarised) to 33 s (256 k-points, spin-polarised) on 4 vCPUs (Intel Xeon), summing to 2.2 min.", "r²SCAN single point, 11 runs (spin-polarised): from 9 s (16 atoms, 128 k-points, light settings) to 39 s (32 atoms, 64 k-points, light settings) on 16 vCPUs, summing to 3.1 min.", "r²SCAN relaxation, 4 runs (spin-polarised): from 12 s (8 atoms, 245 k-points, 7 steps) to 46 s (16 atoms, 128 k-points, 7 steps) on 16 vCPUs (AMD EPYC), summing to 1.7 min.", "r²SCAN single point with band energies, 3 runs (8 atoms, 256 k-points, spin-polarised): from 10 s (bands at 20 k-points) to 24 s (bands at 242 k-points) on 16 vCPUs (AMD EPYC), summing to 46 s.", "Together these used 99 vCPU-minutes."]}}